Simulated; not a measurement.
{"material": "amorphous Sn₀.₆Si₀.₄O₂ on 4H-SiC", "family": "amorphous insulators on GaN and silicon carbide", "design": {"channel": "4H-SiC", "host": "Sn", "guest": "Si", "share": 0.4, "nitrogen": 0}, "what": "one cell of amorphous Sn₀.₆Si₀.₄O₂", "formula": "Sn22O74Si15", "method": "Quenched from the melt with the learned potential PET-MAD, which also gave the vibrations, and relaxed with its cell in r²SCAN (our DFT code). The gap with vibrations is from one snapshot, so its difference from the gap at rest is noisy. A gap is at Γ. It passes over one filled level for every 20 anions, and up to as many empty ones that are spread over fewer than ten atoms. The optical permittivity is from r²SCAN in VASP.", "check_against_measurements": {"summary": "Barriers for holes were compared with 18 photoemission values from three groups, mostly of simple oxides on GaN. A change of insulator within one group's values was 0.63 eV off, against 1.03 eV for predicting no change, but among the metal oxides alone it was hardly better than predicting no change. Barriers for electrons failed the same check (1.6 eV off, no better than no change), and oxynitrides, the interface's own dipole and the other properties are unchecked.", "properties": {"barrier for holes": {"bar": "missed, with an error in a change of 0.63 eV, where 0.5 was allowed and predicting no change gives 1.03", "least_change_taken_as_resolved": "0.65 eV"}}, "failed": {"barrier for electrons": "an error in a change of 1.63 eV, against a bar of 0.50 and 1.60 for predicting no change"}}, "known_limit": "Against 12 measured cases on GaN and SiC, ten of this method's conduction edges were within about 0.8 eV, as often high as low. MgO's was about 3 eV too low, and that of an oxide of Al and Ti 1.5 eV too high. So a change in the barrier for electrons between insulators was no better than predicting none.", "caveats": ["By our own rule, a cell is partly crystallised if its cations' strongest Bragg peak is over half a perfect crystal's. Glassy ones have 0.15 to 0.4 of it, and some lie between.", "The hybrid's gaps of these glasses can miss those of real films by about 2 eV either way. Silica's is 9.9 eV against a measured 8.9 (Afanas'ev and Stesmans, 2000), and MgO's barriers on GaN are 2.3 eV for holes and 0.1 for electrons, against a measured 1.2 and 2.8 (Supardan and colleagues, 2019)."], "quench_ps": 15.0, "partly_crystallised": false, "density_g_cm3": 4.442, "optical_permittivity_zz": 3.042, "gap_ev": {"r2scan": 2.312, "hse06": 3.41, "dielectric_dependent_pbe0": 4.933, "dielectric_dependent_pbe0_with_vibrations": 4.674}, "cations": {"Si": {"anions_around": 4.0, "median_bond_angstrom": 1.618}, "Sn": {"anions_around": 5.182, "median_bond_angstrom": 2.035}}, "largest_force_left_ev_angstrom": 0.059, "structure_from_learned_potential": {"lattice_angstrom": [[11.621, 0.0, 0.0], [0.0, 11.621, 0.0], [0.0, 0.0, 11.621]], "sites_fractional": [["Sn", 0.6314, 0.7204, 0.6599], ["O", 0.7679, 0.8928, 0.1923], ["O", 0.7022, 0.8652, 0.9584], ["Sn", 0.0327, 0.8555, 0.0938], ["Si", 0.224, 0.3082, 0.6183], ["Sn", 0.4604, 0.3843, 0.9975], ["O", 0.748, 0.4635, 0.4374], ["Sn", 0.0139, 0.1265, 0.2381], ["Si", 0.5467, 0.5977, 0.1976], ["O", 0.1519, 0.2125, 0.6897], ["Si", 0.7115, 0.4461, 0.3051], ["O", 0.738, 0.6397, 0.9698], ["O", 0.6976, 0.2049, 0.7182], ["Si", 0.8377, 0.3201, 0.1139], ["Sn", 0.6816, 0.26, 0.8772], ["Si", 0.6336, 0.1942, 0.5967], ["O", 0.5845, 0.9393, 0.385], ["O", 0.0269, 0.729, 0.2236], ["Sn", 0.003, 0.8293, 0.369], ["O", 0.7697, 0.1143, 0.9301], ["O", 0.1759, 0.6079, 0.9307], ["O", 0.7894, 0.6943, 0.7562], ["O", 0.3017, 0.4362, 0.9858], ["Sn", 0.4885, 0.9646, 0.6811], ["O", 0.5222, 0.515, 0.0894], ["O", 0.8998, 0.1992, 0.1372], ["Si", 0.3512, 0.7, 0.6261], ["O", 0.9125, 0.9693, 0.0209], ["O", 0.0152, 0.6679, 0.4327], ["O", 0.5346, 0.0961, 0.5894], ["O", 0.6756, 0.5226, 0.6565], ["O", 0.099, 0.6049, 0.6433], ["O", 0.8885, 0.0927, 0.3687], ["O", 0.4352, 0.8089, 0.9493], ["Sn", 0.5863, 0.7362, 0.9684], ["Sn", 0.4313, 0.0045, 0.3452], ["O", 0.8066, 0.3905, 0.8336], ["O", 0.54, 0.0069, 0.8395], ["O", 0.3044, 0.6311, 0.1184], ["O", 0.673, 0.5682, 0.2496], ["Si", 0.8711, 0.1529, 0.4966], ["O", 0.2048, 0.8772, 0.084], ["O", 0.8466, 0.8807, 0.4388], ["O", 0.7304, 0.1559, 0.4993], ["Sn", 0.2701, 0.0419, 0.1255], ["Sn", 0.7084, 0.5368, 0.8283], ["O", 0.7015, 0.6782, 0.5108], ["O", 0.1408, 0.9824, 0.5728], ["O", 0.5677, 0.0643, 0.0586], ["O", 0.4597, 0.6114, 0.3042], ["Si", 0.9426, 0.3682, 0.8845], ["O", 0.8881, 0.5602, 0.5826], ["O", 0.4425, 0.2744, 0.1247], ["Si", 0.0442, 0.3319, 0.4278], ["O", 0.9069, 0.0661, 0.6008], ["O", 0.3596, 0.9505, 0.4898], ["Sn", 0.8466, 0.9067, 0.6207], ["O", 0.3987, 0.9211, 0.1909], ["O", 0.0299, 0.4539, 0.8277], ["O", 0.5909, 0.4153, 0.8822], ["O", 0.9644, 0.234, 0.8585], ["O", 0.2384, 0.6135, 0.3602], ["O", 0.319, 0.635, 0.7404], ["Si", 0.2255, 0.5424, 0.0418], ["O", 0.501, 0.1668, 0.344], ["O", 0.9641, 0.7851, 0.6083], ["O", 0.6045, 0.3561, 0.3017], ["O", 0.9323, 0.2765, 0.4966], ["O", 0.5411, 0.7268, 0.1374], ["Sn", 0.9362, 0.0699, 0.8795], ["Sn", 0.8422, 0.7824, 0.8942], ["Sn", 0.7402, 0.9793, 0.3354], ["Sn", 0.3588, 0.7854, 0.0968], ["O", 0.708, 0.1083, 0.2192], ["O", 0.2637, 0.4066, 0.7071], ["Si", 0.2294, 0.8981, 0.5075], ["Sn", 0.7351, 0.0044, 0.0665], ["O", 0.914, 0.3903, 0.0216], ["Si", 0.756, 0.5519, 0.5428], ["O", 0.3657, 0.4282, 0.3907], ["Si", 0.4854, 0.0816, 0.943], ["O", 0.5727, 0.6549, 0.8127], ["O", 0.0111, 0.4468, 0.3579], ["O", 0.333, 0.9837, 0.7382], ["Si", 0.9929, 0.6517, 0.574], ["O", 0.8724, 0.9257, 0.7922], ["O", 0.3524, 0.0696, 0.9799], ["Sn", 0.1781, 0.5362, 0.7762], ["O", 0.1302, 0.5006, 0.1359], ["O", 0.4689, 0.7887, 0.6467], ["O", 0.3978, 0.6177, 0.5216], ["O", 0.1666, 0.8689, 0.3871], ["O", 0.704, 0.2944, 0.0628], ["O", 0.1149, 0.103, 0.1029], ["O", 0.1395, 0.3651, 0.522], ["Sn", 0.5841, 0.2209, 0.1936], ["O", 0.0021, 0.9497, 0.2396], ["O", 0.2926, 0.0898, 0.2856], ["O", 0.5752, 0.3127, 0.5546], ["Sn", 0.1849, 0.0534, 0.7191], ["Sn", 0.0934, 0.574, 0.2855], ["Si", 0.3631, 0.5667, 0.3948], ["O", 0.5106, 0.2191, 0.9067], ["O", 0.8165, 0.3926, 0.2306], ["O", 0.25, 0.7828, 0.582], ["O", 0.6724, 0.8896, 0.648], ["O", 0.3293, 0.2423, 0.5534], ["O", 0.0906, 0.2333, 0.3407], ["O", 0.0915, 0.0116, 0.8506], ["O", 0.983, 0.7469, 0.9746], ["Sn", 0.4482, 0.2964, 0.4464]]}, "structure_after_r2scan": {"lattice_angstrom": [[11.693, 0.042, 0.25], [0.042, 11.671, -0.09], [0.25, -0.09, 11.557]], "sites_fractional": [["Sn", 0.6276, 0.7177, 0.6629], ["O", 0.7625, 0.8879, 0.1919], ["O", 0.6966, 0.8582, 0.9606], ["Sn", 0.0287, 0.8519, 0.0899], ["Si", 0.2293, 0.3017, 0.6243], ["Sn", 0.4705, 0.395, 0.0007], ["O", 0.7585, 0.4741, 0.4268], ["Sn", 0.0059, 0.1251, 0.238], ["Si", 0.5468, 0.6095, 0.1973], ["O", 0.189, 0.2164, 0.7276], ["Si", 0.7187, 0.4536, 0.2972], ["O", 0.7417, 0.634, 0.9654], ["O", 0.694, 0.2057, 0.7177], ["Si", 0.8481, 0.327, 0.1049], ["Sn", 0.6898, 0.2595, 0.8784], ["Si", 0.6257, 0.1925, 0.6013], ["O", 0.5778, 0.9428, 0.3796], ["O", 0.0322, 0.7262, 0.2199], ["Sn", 0.9983, 0.8272, 0.367], ["O", 0.7669, 0.109, 0.93], ["O", 0.1665, 0.591, 0.9296], ["O", 0.7889, 0.6956, 0.7513], ["O", 0.3115, 0.437, 0.9857], ["Sn", 0.4955, 0.962, 0.6957], ["O", 0.5267, 0.5447, 0.0716], ["O", 0.9045, 0.2078, 0.1377], ["Si", 0.3475, 0.7093, 0.6249], ["O", 0.9085, 0.9682, 0.0225], ["O", 0.0124, 0.6647, 0.4267], ["O", 0.5278, 0.0953, 0.6025], ["O", 0.6784, 0.5194, 0.6516], ["O", 0.0968, 0.6109, 0.6408], ["O", 0.8803, 0.0907, 0.367], ["O", 0.4381, 0.7987, 0.9502], ["Sn", 0.5854, 0.723, 0.9767], ["Sn", 0.4289, 0.0112, 0.34], ["O", 0.8122, 0.3895, 0.8239], ["O", 0.5434, 0.01, 0.8509], ["O", 0.2905, 0.6334, 0.116], ["O", 0.6686, 0.5711, 0.2451], ["Si", 0.8609, 0.1499, 0.4973], ["O", 0.1996, 0.8779, 0.0756], ["O", 0.8393, 0.8794, 0.4371], ["O", 0.721, 0.1485, 0.5001], ["Sn", 0.2648, 0.0406, 0.129], ["Sn", 0.7137, 0.5345, 0.8211], ["O", 0.7047, 0.6806, 0.5127], ["O", 0.1437, 0.9944, 0.5868], ["O", 0.5643, 0.0698, 0.0702], ["O", 0.4517, 0.6066, 0.2992], ["Si", 0.9469, 0.3606, 0.8654], ["O", 0.8896, 0.5615, 0.5822], ["O", 0.4599, 0.3014, 0.1378], ["Si", 0.041, 0.3202, 0.4378], ["O", 0.8972, 0.0633, 0.5986], ["O", 0.3507, 0.9554, 0.4796], ["Sn", 0.8415, 0.9047, 0.6202], ["O", 0.3812, 0.9161, 0.1953], ["O", 0.0381, 0.4384, 0.8028], ["O", 0.599, 0.4154, 0.8802], ["O", 0.9543, 0.2245, 0.8388], ["O", 0.2343, 0.6074, 0.3649], ["O", 0.3108, 0.6456, 0.74], ["Si", 0.2233, 0.5364, 0.04], ["O", 0.5074, 0.17, 0.3434], ["O", 0.9636, 0.7884, 0.5966], ["O", 0.6219, 0.3554, 0.3029], ["O", 0.9183, 0.274, 0.4984], ["O", 0.542, 0.7405, 0.1483], ["Sn", 0.9333, 0.0634, 0.8779], ["Sn", 0.839, 0.7786, 0.8928], ["Sn", 0.736, 0.9792, 0.3352], ["Sn", 0.3491, 0.7847, 0.094], ["O", 0.7142, 0.1071, 0.2154], ["O", 0.2726, 0.4169, 0.6867], ["Si", 0.2234, 0.9065, 0.5097], ["Sn", 0.7304, 0.998, 0.0667], ["O", 0.9261, 0.3859, 0.0047], ["Si", 0.7609, 0.5547, 0.5389], ["O", 0.3669, 0.428, 0.3983], ["Si", 0.4879, 0.0894, 0.9535], ["O", 0.5738, 0.6493, 0.8148], ["O", 0.0238, 0.4383, 0.3707], ["O", 0.3364, 0.9685, 0.7481], ["Si", 0.9929, 0.6524, 0.5703], ["O", 0.8724, 0.921, 0.7907], ["O", 0.354, 0.0792, 0.9872], ["Sn", 0.1785, 0.5369, 0.7664], ["O", 0.1316, 0.4899, 0.139], ["O", 0.4685, 0.7889, 0.6474], ["O", 0.3947, 0.6242, 0.5195], ["O", 0.1533, 0.878, 0.3951], ["O", 0.7153, 0.2997, 0.0587], ["O", 0.1138, 0.1034, 0.105], ["O", 0.1253, 0.335, 0.5423], ["Sn", 0.5938, 0.2238, 0.1929], ["O", 0.9973, 0.9467, 0.2376], ["O", 0.3042, 0.1074, 0.2775], ["O", 0.5705, 0.3113, 0.5596], ["Sn", 0.1966, 0.0524, 0.7343], ["Sn", 0.0942, 0.568, 0.2884], ["Si", 0.359, 0.5656, 0.3976], ["O", 0.5185, 0.2238, 0.9182], ["O", 0.8277, 0.4128, 0.2151], ["O", 0.2487, 0.7916, 0.5811], ["O", 0.6682, 0.8873, 0.6568], ["O", 0.3281, 0.2345, 0.546], ["O", 0.0849, 0.2189, 0.3486], ["O", 0.0904, 0.0074, 0.8582], ["O", 0.9786, 0.7457, 0.9697], ["Sn", 0.4509, 0.2979, 0.4482]]}, "run_times": ["r²SCAN and HSE06 on the channel's crystal in our DFT code (8 atoms): 8 s on 16 vCPUs (Intel Xeon).", "melt, quench and vibrations of the glass with PET-MAD, 6 runs (111 atoms): 2,092 to 2,720 s each on 4 vCPUs (AMD EPYC).", "r²SCAN relaxation of the glass in our DFT code, 6 runs (111 atoms): 182 to 500 s each on 16 vCPUs (AMD EPYC, Intel Xeon).", "levels of the glass in our DFT code, once with HSE06 and twice with dielectric-dependent PBE0, 6 runs (111 atoms): 338 to 710 s each on 16 vCPUs (AMD EPYC, Intel Xeon).", "melt and quench of the insulator on the channel with PET-MAD, 10 runs (285 atoms): 977 to 1,738 s each on 16 vCPUs (AMD EPYC, Intel Xeon).", "r²SCAN relaxation of the stack in our DFT code, 10 runs (381 atoms): 234 to 699 s each on 16 vCPUs (Intel Xeon)."]}